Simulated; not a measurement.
{"material": "amorphous Ti₀.₉Si₀.₁O₂ on 3C-SiC", "family": "amorphous insulators on silicon, germanium and other cubic channels", "design": {"channel": "3C-SiC", "host": "Ti", "guest": "Si", "share": 0.1, "nitrogen": 0}, "what": "band alignment of amorphous Ti₀.₉Si₀.₁O₂ and 3C-SiC(001), as the mean of 10 stacks", "method": "A stack is periodic, with two abrupt interfaces on 3C-SiC(001), and has no native oxide, interlayer, hydrogen or fixed charge. Both of the channel's faces end in Si. The insulator has just enough extra anions to take the electrons of the faces' cut bonds. The insulator was melted and quenched between the faces by the learned potential PET-MAD, with every mass set to 25 u, under restraints that keep the channel whole, its back bonds free of anions, the anions apart and the film unpolarised. Then r²SCAN relaxed it for up to about eight steps at one k-point, with the channel's inner planes held, and lined up the two sides by the potentials at their atoms. The insulator's edges are medians over 6 cells of the glass alone, which PET-MAD quenched and r²SCAN relaxed. They are from PBE0 with 1/ε∞ of exact exchange, in one snapshot of PET-MAD's zero-point and 300 K vibrations. The channel's edges are HSE06's at r²SCAN's lattice, with the valence edge raised as spin–orbit coupling raises r²SCAN's. The code is our DFT code, but for the channel's lattice and spin–orbit shift and the glass's ε∞, which are VASP's. The optical permittivity is from r²SCAN in VASP.", "check_against_measurements": {"summary": "This method failed its check, against internal photoemission from one group on 12 channels and photoemission from seven groups on silicon. Between channels, a change in the insulator's conduction edge over the channel's valence edge was 0.68 eV off (root mean square), where 0.5 was allowed and predicting no change gives 0.70. A change of insulator was 0.69 eV off for electrons, against 0.64, and 0.87 for holes, against 0.92. Without silica, both were about twice as far off as predicting no change. Against internal photoemission, the conduction edges of insulators other than silica lay 0.5 eV too low on silicon, on average, and 0.5 eV too high on germanium. Barriers for holes were 0.7 eV too high on average, and Al₂O₃'s and HfO₂'s on silicon 0.9 to 2.3 eV too high. Nine of the alloy channels weren't compared, SiGe among them. The channel's gap, which the barrier for electrons subtracts, is unchecked, as are the density, the permittivity and the bonds.", "properties": {}}, "caveats": ["The potential feels no long-range field, and it sets where the ions near the interface end up, and so the interface's dipole. Melting eight pairs again in r²SCAN moved their mean barriers by up to 0.7 eV, and the standard errors leave that out.", "A stack has a gap if r²SCAN gives it over 0.3 eV at its one k-point. The others are averaged in, and the mean is unsound if they are the majority.", "By our own rule, a cell is partly crystallised if its cations' strongest Bragg peak is over half a perfect crystal's. Glassy ones have 0.15 to 0.4 of it, and some lie between.", "The hybrid's gaps of these glasses can miss those of real films by about 2 eV either way. Silica's is 9.9 eV against a measured 8.9 (Afanas'ev and Stesmans, 2000)."], "percent_of_stacks_with_a_gap": 100.0, "channel_gap_ev": 2.221, "values": {"electron_barrier_ev": 0.934, "hole_barrier_ev": 1.845, "insulator_gap_ev": 5.001}, "standard_errors_of_sampling": {"electron_barrier_ev": 0.118, "hole_barrier_ev": 0.099, "insulator_gap_ev": 0.105}, "standard_deviation_between_stacks_ev": 0.283, "with_the_glass_edges_from": {"r2scan": {"electron_barrier_ev": 0.048, "hole_barrier_ev": 1.091}, "hse06": {"electron_barrier_ev": 0.591, "hole_barrier_ev": 1.767}, "dielectric_dependent_pbe0_at_rest": {"electron_barrier_ev": 0.943, "hole_barrier_ev": 2.112}}, "partly_crystallised_but_counted_with_the_rest": {"stacks": "0 of 10", "cells_of_the_glass": "0 of 6"}, "definitions": "The barrier for holes is the channel's valence edge less the insulator's, and that for electrons is the insulator's conduction edge less the channel's. By our own rule, the glass's valence edge passes over one filled level for every 20 anions, which in oxides usually puts it 0.2 to 0.7 eV under the highest, and with nitrogen can put it further. Its conduction edge passes over up to as many empty levels that are spread over fewer than ten atoms.", "run_times": ["r²SCAN and HSE06 on the channel's crystal in our DFT code (8 atoms): 9 s on 16 vCPUs (AMD EPYC).", "melt, quench and vibrations of the glass with PET-MAD, 6 runs (108 atoms): 3,238 to 3,544 s each on 4 vCPUs (AMD EPYC).", "r²SCAN relaxation of the glass in our DFT code, 6 runs (108 atoms): 211 to 749 s each on 16 vCPUs (AMD EPYC, Intel Xeon).", "levels of the glass in our DFT code, once with HSE06 and twice with dielectric-dependent PBE0, 6 runs (108 atoms): 334 to 877 s each on 16 vCPUs (AMD EPYC, Intel Xeon).", "melt and quench of the insulator on the channel with PET-MAD, 10 runs (234 atoms): 900 to 1,662 s each on 16 vCPUs (AMD EPYC, Intel Xeon).", "r²SCAN relaxation of the stack in our DFT code, 10 runs (234 atoms): 97 to 421 s each on 16 vCPUs (AMD EPYC, Intel Xeon)."]}